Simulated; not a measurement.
{"formula": "Mg2TeS", "space_group": "I-42d", "property": "infrared spectrum", "method": {"name": "r²SCAN+rVV10, from the harmonic vibrations at Γ and the Born charges, with the response to a field in r²SCAN", "program": "dft", "known_error": "In our tests of r²SCAN on 200 measured infrared and Raman lines of 41 crystals, half of the frequencies were within 1.6% and nine in ten within 7%, soft ones worst, but no intensity was compared with a measurement."}, "notes": ["By symmetry, the optical modes are A1 + 3B1, seen in Raman spectra alone; 3B2 + 6E, seen in both Raman and infrared spectra; and 2A2, seen in neither.", "Only a few kinds of bond are examined in naming a mode's motion, so it may also stretch others.", "The lines are at their harmonic, transverse frequencies. Stability away from Γ wasn't calculated. Intensities are areas, averaged over directions and for a mole of the formula as it's written. A relative one has the largest as 100, and is null where symmetry forbids the line. Brackets give the direction of the field that is absorbed. Only the main shares of the kinetic energy are given.", "The values leave out spin–orbit coupling.", "The remaining notes are on the crystal's structure and ground state.", "The gap in r²SCAN+rVV10 is typically 20 to 30% too narrow, by our tests.", "With spin–orbit coupling a gap in r²SCAN+rVV10 is usually too narrow, so it needn't be nearer the real one than the gap without."], "caution": "Some of these results are doubtful; see the notes after them.", "structure": {"cell": {"a": 6.052, "c": 11.97}, "sites": [["Mg", "8d", 0.2935, 0.25, 0.125], ["Te", "4a", 0, 0, 0], ["S", "4b", 0, 0, 0.5]], "relaxed_in": "r²SCAN+rVV10", "starting_structure": "a calculated one from the Alexandria database"}, "values": {"infrared_active_lines": 9, "strongest_line_cm-1": 295, "its_intensity_km_per_mol": 396, "total_intensity_km_per_mol": 1395, "highest_polar_longitudinal_frequency_cm-1": 387, "lines": [{"frequency_cm-1": 70, "symmetry": "E (⊥ c)", "relative_intensity": 0, "raman_active": true, "kinetic_energy": "Te 77%, Mg 20%"}, {"frequency_cm-1": 92, "symmetry": "B1", "relative_intensity": null, "raman_active": true, "kinetic_energy": "Te 86%"}, {"frequency_cm-1": 117, "symmetry": "B2 (∥ c)", "relative_intensity": 0, "raman_active": true, "kinetic_energy": "S 37%, Mg 34%, Te 28%"}, {"frequency_cm-1": 123, "symmetry": "E (⊥ c)", "relative_intensity": 0, "raman_active": true, "kinetic_energy": "Mg 43%, S 42%"}, {"frequency_cm-1": 190, "symmetry": "E (⊥ c)", "relative_intensity": 8, "raman_active": true, "kinetic_energy": "S 43%, Mg 32%, Te 26%"}, {"frequency_cm-1": 217, "symmetry": "B1", "relative_intensity": null, "raman_active": true, "kinetic_energy": "Mg 46%, S 41%"}, {"frequency_cm-1": 235, "symmetry": "E (⊥ c)", "relative_intensity": 31, "raman_active": true, "kinetic_energy": "Mg 80%, Te 20%"}, {"frequency_cm-1": 249, "symmetry": "B2 (∥ c)", "relative_intensity": 41, "raman_active": true, "kinetic_energy": "Mg 89%"}, {"frequency_cm-1": 277, "symmetry": "A2", "relative_intensity": null, "raman_active": false, "kinetic_energy": "Mg 100%"}, {"frequency_cm-1": 278, "symmetry": "A1", "relative_intensity": null, "raman_active": true, "kinetic_energy": "Mg 100%"}, {"frequency_cm-1": 295, "symmetry": "E (⊥ c)", "relative_intensity": 100, "raman_active": true, "kinetic_energy": "S 49%, Mg 49%", "motion": "stretches Mg–S"}, {"frequency_cm-1": 301, "symmetry": "B1", "relative_intensity": null, "raman_active": true, "kinetic_energy": "S 56%, Mg 43%", "motion": "stretches Mg–S"}, {"frequency_cm-1": 327, "symmetry": "A2", "relative_intensity": null, "raman_active": false, "kinetic_energy": "Mg 100%", "motion": "stretches Mg–S"}, {"frequency_cm-1": 330, "symmetry": "E (⊥ c)", "relative_intensity": 98, "raman_active": true, "kinetic_energy": "Mg 52%, S 48%", "motion": "stretches Mg–S"}, {"frequency_cm-1": 336, "symmetry": "B2 (∥ c)", "relative_intensity": 74, "raman_active": true, "kinetic_energy": "Mg 53%, S 47%", "motion": "stretches Mg–S"}]}, "ground_state": {"method": "r²SCAN+rVV10", "program": "dft", "energy_above_hull_meV_per_atom": 55, "magnetic_order": "none"}, "notes_on_the_results": {"notes": ["The second strongest line, at 330 cm⁻¹, is 98% as strong as the strongest, so a small error could make them change places.", "The Born charges, as means over directions and each element's atoms, are 1.94 for Mg, −1.73 for Te and −2.15 for S.", "The remaining notes are on the crystal's structure and ground state.", "Learned potentials relaxed some other structures of this formula and put them higher, and DFT didn't calculate them, so one may still be lower."]}, "run_times": {"this_property": ["r²SCAN+rVV10 finite-difference Γ-point phonons with their ground state (8 atoms, 75 k-points): 27 s on 16 vCPUs (AMD EPYC).", "r²SCAN DFPT permittivity and Born charges with their ground state (8 atoms, 75 k-points, further k-points of its own for the field's response): 27 s on 4 vCPUs (Intel Xeon 6975P-C).", "Together these used 9.0 vCPU-minutes."]}}